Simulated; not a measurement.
{"formula": "Sr2MgMoN4", "space_group": "Pmmn", "property": "relaxed structure and formation energy", "method": {"name": "r²SCAN", "program": "dft", "known_error": "On compounds other than oxides and halides in our tests, it missed measured formation enthalpies by 0.06 eV per atom and volumes by 1.6% on average. Its competing phases and elements may have used any of our builds. Put on one zero, their energies agreed within 0.13 meV per atom in nine of ten, but about one magnetic run in fifty ended in another state."}, "notes": ["A learned potential took the relaxation's first steps, and DFT finished it. No distortion of lower symmetry was looked for, except any that an order of spins or orbitals brings, so the crystal may be unstable against one.", "The hull is built from a list of measured and predicted phases of these elements, in the same method. Most of those were relaxed by a learned potential and then loosely by DFT, which in a few left the potential's cell as it was.", "In our tests the cohesive energies of 22 transition metals missed by 0.4 eV per atom on average, and a compound carries its elements' errors in proportion.", "A label such as N1 counts that element's sites, in the structure's order.", "The formation energy is relative to fcc Sr (ferromagnetic in r²SCAN, unlike the real metal; the moments lower that metal by about 8 meV per Sr atom), hcp Mg, bcc Mo and N₂ molecules.", "Our list of phases has no other structure of this formula, so none was compared.", "The gap in r²SCAN is typically 20 to 30% too narrow, by our tests."], "caution": "Some of these results are doubtful; see the notes after them.", "values": {"formation_energy_eV_per_atom": -1.042, "energy_above_hull_meV_per_atom": 40, "cohesive_energy_eV_per_atom": 4.8, "band_gap_eV": 1.97, "gap_is_direct": false, "least_direct_gap_eV": 2.02, "density_g_per_cm3": 4.52, "volume_Å3_per_atom": 16.15, "magnetic_order": "none", "dimensions_of_bonding": 3, "is_polar": false, "nearest_neighbours_Å": {"Mo–N": 1.85, "Mg–N": 2.06, "Sr–N": 2.51}, "neighbours": {"Sr": "7 N at 2.51 to 3.05 Å [1 more N at 3.65 Å]", "Mg": "4 N (2 at 2.06 and 2 at 2.12 Å) [MgN₄, with angles of 94, 106 and 131°]", "Mo": "4 N (2 at 1.85 and 2 at 1.87 Å) [MoN₄ tetrahedron, angles 103 to 119°]", "N1": "1 Mo at 1.87 Å, 1 Mg at 2.12 Å and 3 Sr (1 at 2.51 and 2 at 3.05 Å)", "N2": "1 Mo at 1.85 Å, 1 Mg at 2.06 Å and 4 Sr (2 at 2.69 and 2 at 2.77 Å)"}, "shortest_distances_of_other_pairs_Å": {"Sr–Mo": 3.23, "Sr–Mg": 3.28, "Sr–Sr": 3.53, "Mg–Mo": 3.55}, "lowest_mixture_of_other_formulas": [{"formula": "Sr3MoN4", "space_group": "C2/c", "share_of_atoms": 0.667, "formation_energy_eV_per_atom": -1.124, "structure_is_from": "the Materials Project"}, {"formula": "Mg3MoN4", "space_group": "Pmn2_1", "share_of_atoms": 0.333, "formation_energy_eV_per_atom": -1.0, "structure_is_from": "the Materials Project"}], "energy_above_that_mixture_meV_per_atom": 40}, "structure": {"origin_choice": 2, "cell": {"a": 5.918, "b": 7.101, "c": 6.148}, "sites": [["Sr", "4e", 0.25, 0.0017, 0.2366], ["Mg", "2a", 0.25, 0.25, 0.7862], ["Mo", "2b", 0.25, 0.75, 0.798], ["N", "4e", 0.25, 0.5228, 0.6441], ["N", "4f", 0.5048, 0.25, 0.0144]], "relaxed_in": "r²SCAN", "before_relaxation": {"source": "a calculated one from the Alexandria database", "space_group": "Pmn2_1", "cell": {"a": 7.165, "b": 6.178, "c": 5.966}, "sites": [["Sr", "4b", 0.2479, 0.2357, 0], ["Mg", "2a", 0, 0.7845, 0.006], ["Mo", "2a", 0, 0.203, 0.5072], ["N", "2a", 0, 0.0062, 0.7459], ["N", "2a", 0, 0.0222, 0.2543], ["N", "4b", 0.2274, 0.3578, 0.5189]]}}, "notes_on_the_results": {"notes": ["In a separate calculation of its elastic constants at 0 K, a strain lowered the structure's energy, so it came out mechanically unstable. These values are for it undistorted.", "The crystal's relaxation began in space group Pmn2_1 with 16 atoms in the primitive cell, and ended within 0.03 Å of the higher symmetry of space group Pmmn.", "Through its 7 N, Sr shares edges with 6 Sr, 3 Mg and 3 Mo, and corners with 6 Sr, 1 Mg and 1 Mo. Through its 4 N, Mg shares edges with 6 Sr, and corners with 2 Sr and 4 Mo. Through its 4 N, Mo shares edges with 6 Sr, and corners with 2 Sr and 4 Mg.", "No moments survive from a start with parallel spins.", "The band gap is indirect, from Γ to a point near k = (0, 0, 0.27). At their nearest, the two edges' k-points lie 0.28 Å⁻¹ apart. The least direct gap lies at a point near k = (0, 0, 0.23). Here k is in the reciprocal axes of the conventional cell."]}, "run_times": {"relaxation_and_ground_state": ["The learned potential PET-MAD, first guess at the structure, which DFT may not use (16 atoms): 15 s on 4 vCPUs (AMD EPYC).", "r²SCAN single point, 2 runs (16 atoms): 20 s (150 k-points) and 25 s (36 k-points, spin-polarised) on 4 vCPUs (AMD EPYC).", "r²SCAN relaxation (16 atoms, 36 k-points, 8 steps): 25 s on 4 vCPUs (AMD EPYC).", "r²SCAN single point with band energies (16 atoms, 36 k-points, bands at 72 k-points): 9 s on 16 vCPUs (AMD EPYC).", "r²SCAN single point with band energies, 2 runs (16 atoms, 36 k-points): 10 s (bands at 7 k-points) and 14 s (bands at 33 k-points) on 4 vCPUs (AMD EPYC).", "Together these used 9.7 vCPU-minutes."]}}